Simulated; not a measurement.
{"formula": "OsSbSe", "space_group": "P2_1/c", "property": "electronic permittivity and Born charges", "method": {"name": "HSE06 perturbation theory, with the ions held, on the structure from r²SCAN", "program": "dft", "known_error": "In our tests of HSE06 on 19 crystals without moments, the electronic permittivity was typically 2% from the measured one, and at worst 35% too low."}, "notes": ["The indices and the reflectance, at normal incidence, hold well below the gap and above the vibrations, and the polarisability is by Clausius and Mossotti's relation. A single permittivity is a mean over directions, and the single index and the reflectance follow from the mean electronic permittivity. The principal indices are listed lowest first, and the birefringence is their spread.", "Tensors have x along a and y in the plane of a and b, and a Born tensor is that of the atom at its site's listed position, with a row for each direction of the field.", "The structure's stability wasn't tested in HSE06.", "The values leave out spin–orbit coupling.", "The remaining notes are on the crystal's structure and ground state.", "The gap in r²SCAN is typically 20 to 30% too narrow, by our tests.", "With spin–orbit coupling a gap in r²SCAN is usually too narrow, so it needn't be nearer the real one than the gap without."], "caution": "Some of these results are doubtful; see the notes after them.", "structure": {"cell": {"a": 6.414, "b": 6.338, "c": 6.454, "beta": 112.8}, "sites": [["Os", "4e", 0.2131, 0.0053, 0.2001], ["Sb", "4e", 0.3553, 0.635, 0.121], ["Se", "4e", 0.1502, 0.1331, 0.8175]], "relaxed_in": "r²SCAN", "starting_structure": "a calculated one from the Materials Project"}, "values": {"electronic_permittivity": 15.2, "refractive_index": 3.9, "principal_refractive_indices": [3.829, 3.903, 3.956], "birefringence": 0.126, "reflectance_below_the_gap": 0.35, "electronic_polarisability_Å3_per_formula_unit": 11.9, "electronic_permittivity_tensor": [[14.9, 0, -0.3], [0, 15.6, 0], [-0.3, 0, 15.0]], "born_charges_e": [{"site": "Os", "mean": -5.68, "tensor": [[-5.82, -0.22, -0.23], [-0.32, -5.31, 0.47], [-0.19, 0.12, -5.91]]}, {"site": "Sb", "mean": 3.68, "tensor": [[3.75, 0.23, 0.17], [0.26, 3.41, -0.27], [-0.29, 0.02, 3.87]]}, {"site": "Se", "mean": 2.0, "tensor": [[2.07, 0.13, 0.06], [-0.06, 1.9, -0.19], [0.48, -0.04, 2.04]]}]}, "ground_state": {"method": "r²SCAN", "program": "dft", "energy_above_hull_meV_per_atom": 0, "magnetic_order": "none"}, "notes_on_the_results": {"notes": ["Where the gap without exact exchange is narrow or closed, as it is here, HSE06's electronic permittivity can be far off."]}, "run_times": {"this_property": ["HSE06 single point (12 atoms, 36 k-points): 32 s on 16 vCPUs (Intel Xeon).", "HSE06 DFPT permittivity and Born charges with their ground state (12 atoms, 36 k-points, further k-points of its own for the field's response): 2.0 min on 32 vCPUs (Intel Xeon).", "Together these used 74 vCPU-minutes."]}}